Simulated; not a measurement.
{"formula": "La4Cu2ZnMoO12", "space_group": "C2/m", "property": "magnetic ground state among collinear orders", "method": {"name": "r²SCAN", "program": "dft", "known_error": "On insulators without a U in our tests, it told rightly whether a magnet has a net moment or is an antiferromagnet in 124 of 135, missed measured ordered moments by 0.4 μB on average, and gave an order to 9 of 22 that really have none. Its competing phases and elements may have used any of our builds. Put on one zero, their energies agreed within 0.13 meV per atom in nine of ten, but about one magnetic run in fifty ended in another state."}, "notes": ["The moments are spins alone, and a site's is that within a sphere whose radius is about 0.4 of its atom's shortest bond.", "A label such as O9 counts that element's sites, in the structure's order."], "caution": "Some of these results are doubtful; see the notes after them.", "structure": {"cell": {"a": 13.825, "b": 7.959, "c": 12.919, "beta": 122.32}, "sites": [["La", "2a", 0, 0, 0], ["La", "2b", 0, 0.5, 0], ["La", "4e", 0.25, 0.25, 0], ["La", "4h", 0, 0.2407, 0.5], ["La", "4i", 0.2451, 0, 0.4969], ["Cu", "8j", 0.1986, 0.2146, 0.2506], ["Zn", "4i", 0.0226, 0, 0.7526], ["Mo", "4i", 0.4628, 0, 0.2531], ["O", "4i", 0.0369, 0, 0.4133], ["O", "4i", 0.1279, 0, 0.9175], ["O", "4i", 0.131, 0, 0.2522], ["O", "4i", 0.3721, 0, 0.0769], ["O", "4i", 0.4085, 0, 0.7494], ["O", "4i", 0.4534, 0, 0.5738], ["O", "8j", 0.1006, 0.2984, 0.749], ["O", "8j", 0.1267, 0.2516, 0.0852], ["O", "8j", 0.2073, 0.2464, 0.584]], "relaxed_in": "r²SCAN", "starting_structure": "a calculated one from the Materials Project"}, "values": {"magnetic_order": "antiferromagnetic", "kind_of_order_is_decided_in_this_method": true, "net_moment_μB_per_formula_unit": 0.0, "site_moments_μB": {"Cu": [0.55, -0.55], "O9": [0.06, -0.06], "O8": [0.06, -0.06]}, "list_of_orders": [{"order": "spins opposed in all of the Cu–Cu pairs at 3.36 Å, none at 4.58 Å, 3/4 at 5.84 Å and half at 6.95 Å", "energy_meV_per_magnetic_atom": -13.0}, {"order": "the ground state's order (spins opposed in all of the Cu–Cu pairs at 3.36 Å, all at 4.58 Å, half at 5.84 Å and all at 6.95 Å)", "energy_meV_per_magnetic_atom": -12.9}, {"order": "spins opposed in all of the Cu–Cu pairs at 3.36 Å, none at 4.58 Å, 1/4 at 5.84 Å and half at 6.95 Å", "energy_meV_per_magnetic_atom": -12.9}, {"order": "spins opposed in all of the Cu–Cu pairs at 3.36 Å, all at 4.58 Å, none at 5.84 Å and all at 6.95 Å", "energy_meV_per_magnetic_atom": -12.9}, {"order": "parallel spins", "energy_meV_per_magnetic_atom": 0}]}, "ground_state": {"method": "r²SCAN", "program": "dft", "energy_above_hull_meV_per_atom": 23}, "notes_on_the_results": {"notes": ["By their coarse meshes of k-points, the list's energies can be several meV off.", "The crystal's relaxation began in space group P-1 with 40 atoms in the primitive cell, and ended within 0.03 Å of the higher symmetry of space group C2/m.", "Spins are opposed in all of the Cu–Cu pairs at 3.42 Å and in all at 4.54 Å. The spins form alternating (111) layers, 2.1 to 2.9 Å apart.", "No state is clearly lower than this one, of those found from 22 collinear starts. The list's distances and energies, per Cu, are from rougher runs with fewer k-points, on the structure relaxed from parallel spins. With the two compared states relaxed and with the full k-points, this state lies 16.7 meV per Cu below parallel spins. The list leaves out further states, from −12.9 up.", "Without a U, the gap in r²SCAN of a compound with moments on an open d shell can be several times too narrow."]}}